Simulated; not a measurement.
{"formula": "WB4", "space_group": "P6_3/mmc", "property": "the elastic constants, and the bulk, shear and Young's moduli", "method": {"name": "small strains, starting from the crystal as relaxed in PBE", "program": "our DFT code", "run_in": "PBE", "as_run": ["Our DFT code strained the relaxed crystal, in PBE."], "in_general": "The cell is strained slightly along each independent direction, its atoms are relaxed, and the elastic constants are read from the stresses, in the ground state's own method and magnetic order. The moduli are Hill's means for a dense polycrystal at 0 K. They say how a perfect crystal gives at first, and nothing of when it yields or breaks. Our DFT code, VASP or ABINIT gives the forces and stresses, and our own scripts fit the constants to them. Outside our DFT code they also relax the atoms, and they correct VASP's stress for its cutoff.", "caveats": ["Two compounds called WB₄ have this group. This is the stoichiometric one, made under high pressure, and a model of the usual one, which is about WB₄.₂, is calculated apart."]}, "notes": ["Our DFT code strained the relaxed crystal, in PBE."], "structure": {"cell": {"a": 2.956, "c": 11}, "sites": [["W", "2c", "1/3", "2/3", 0.25], ["B", "4f", "1/3", "2/3", 0.0458], ["B", "4f", "1/3", "2/3", 0.611]], "relaxed_in": "PBE", "starting_structure": "a calculated one from the Open Quantum Materials Database"}, "values": {"bulk_modulus_in_GPa": 295, "shear_modulus_in_GPa": 212, "Young's_modulus_in_GPa": 512}, "notes_on_the_results": {"notes": ["Elastic constants in GPa (atoms relaxed under strains of about 2%, x along a and y in the plane of a and b): C₁₁ = 554, C₁₂ = 121, C₁₃ = 103, C₃₃ = 970, C₄₄ = 156.", "A polycrystal, by Hill's mean: bulk modulus 295 GPa, shear modulus 212 GPa, Young's modulus 512 GPa, Poisson's ratio 0.21."]}, "run_times": {"this_calculation": ["Our DFT code, PBE relaxation in a fixed cell for the elastic constants, 4 runs (10 atoms, 3,703 k-points): from 8 s (5 steps) to 87 s (7 steps) on 16 vCPUs, summing to 2.2 min."]}}